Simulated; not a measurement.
{"formula": "PbSeO3", "space_group": "P2_1/c", "property": "refractive index and optical absorption", "method": {"name": "r²SCAN with spin–orbit coupling, by independent particles, with the shift that would give HSE06's gap without the coupling, and without excitons, local fields or phonons", "program": "dft", "known_error": "In our tests it missed 15 measured gaps of compounds of Tl, Pb or Bi by 0.4 eV on average, mostly too low, and eight refractive indices were 4% too high."}, "notes": ["Each transition is smeared by 0.1 eV, which limits how well an onset is placed.", "The remaining notes are on the crystal's structure and ground state.", "The gap in r²SCAN is typically 20 to 30% too narrow, by our tests.", "With spin–orbit coupling a gap in r²SCAN is usually too narrow, so it needn't be nearer the real one than the gap without."], "caution": "The crystal's structure or ground state is in some doubt; see the notes after the results.", "values": {"refractive_index_at_long_wavelengths": 2.11, "electronic_permittivity": 4.44, "refractive_index_at_589_nm": 2.17, "refractive_index_at_589_nm_by_polarisation": {"at 37° from c": 2.15, "along b": 2.16, "at 50° from a": 2.22}, "birefringence_at_long_wavelengths": 0.065, "birefringence_at_589_nm": 0.065, "abbe_number": 23, "onset_of_direct_absorption_at_1_per_μm_eV": 4.34, "onset_above_band_gap_eV": 0.15, "onset_of_direct_absorption_at_10_per_μm_eV": 4.54, "direct_absorption_at_589_nm_per_μm": 0, "efficiency_of_an_ideal_solar_cell_0.5_μm_thick_by_direct_absorption_percent": 0.0}, "measured": ["Measured on PbSeO3 (P21/m): refractive index 2.14 (mineral optics).", "Measured on PbSeO3 (P21/m): refractive index 2.12 (mineral optics)."], "structure": {"cell": {"a": 9.21, "b": 8.089, "c": 8.873, "beta": 103.71}, "sites": [["Pb", "4e", 0.0011, 0.1633, 0.1756], ["Pb", "4e", 0.3981, 0.6843, 0.7727], ["Se", "4e", 0.203, 0.5071, 0.0502], ["Se", "4e", 0.3217, 0.1006, 0.9417], ["O", "4e", 0.1304, 0.6761, 0.1244], ["O", "4e", 0.1329, 0.1283, 0.8739], ["O", "4e", 0.1551, 0.5561, 0.8564], ["O", "4e", 0.3269, 0.6104, 0.4572], ["O", "4e", 0.352, 0.156, 0.13], ["O", "4e", 0.3866, 0.5544, 0.1018]], "relaxed_in": "r²SCAN", "starting_structure": "a measured one from the Crystallography Open Database"}, "ground_state": {"method": "r²SCAN", "program": "dft", "energy_above_hull_meV_per_atom": 0, "magnetic_order": "none"}, "notes_on_the_results": {"notes": ["Every transition is moved up by 0.79 eV, which without the coupling would make the least direct gap 4.65 eV, as in HSE06. The coupling narrows r²SCAN's least direct gap by 0.31 eV, to 3.55 eV, which the shift makes 4.34 eV. It narrows r²SCAN's band gap by 0.34 eV, and the same change turns the 4.52 eV in HSE06 into 4.18 eV.", "The polarisations' onsets lie close together: their spread, from where one reaches 1 per μm to where all do, is 0.03 eV.", "Up to 11 eV, the mean ε₂, smoothed by 0.1 eV, has a peak of 5.5 at 8.2 eV.", "Without the coupling, by the same functional and shift, absorption would reach 1 per μm at 4.67 eV, which is 0.15 eV above its band gap of 4.52 eV; the spread between polarisations would be 0.19 eV; the index at 589 nm would be 2.13; the Abbe number would be 27.0; a film's efficiency would be 0.0%.", "The remaining notes are on the crystal's structure and ground state.", "The ground state's band edges weren't searched for again with spin–orbit coupling, so its gap with that may be too wide."]}, "run_times": {"this_property": ["r²SCAN single point (40 atoms, 18 k-points): 32 s on 4 vCPUs (Intel Xeon).", "r²SCAN single point (40 atoms, 72 k-points): 24 s on 16 vCPUs (Intel Xeon).", "HSE06 single point with band energies (40 atoms, 12 k-points, bands at 9 k-points): 1.9 min on 16 vCPUs (Intel Xeon).", "r²SCAN+SOC single point with band energies (40 atoms, 18 k-points, with a search for the band edges over many further k-points): 2.0 min on 16 vCPUs (Intel Xeon).", "r²SCAN+SOC single point with independent-particle optics (40 atoms, 24 k-points, 192-point k-mesh for the optics, 646 bands): 22 min on 16 vCPUs (Intel Xeon).", "r²SCAN single point with independent-particle optics, 2 runs (40 atoms, 24 k-points, 323 bands): 44 s (k·p interpolation between the k-points) and 1.9 min (192-point k-mesh for the optics) on 16 vCPUs (Intel Xeon).", "Together these used 7.8 vCPU-hours."]}}